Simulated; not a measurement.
{"formula": "K2Ca(CO3)2", "space_group": "R-3m", "property": "the elastic constants, and the bulk, shear and Young's moduli", "method": {"name": "small strains, starting from the crystal as relaxed in vdW-DF-cx", "program": "VASP 6.6.1", "run_in": "vdW-DF-cx", "as_run": ["VASP strained the relaxed crystal, in vdW-DF-cx."], "by_quantity": ["bulk modulus: vdW-DF-cx, Hill's mean"], "in_general": "The cell is strained slightly along each independent direction, its atoms are relaxed, and the elastic constants are read from the stresses, in the ground state's own method and magnetic order. The moduli are Hill's means for a dense polycrystal at 0 K. They say how a perfect crystal gives at first, and nothing of when it yields or breaks. Our DFT code, VASP or ABINIT gives the forces and stresses, and our own scripts fit the constants to them. Outside our DFT code they also relax the atoms, and they correct VASP's stress for its cutoff."}, "notes": ["VASP strained the relaxed crystal, in vdW-DF-cx."], "caution": "Some of these results are doubtful; see the notes after them.", "structure": {"cell": {"a": 5.398, "c": 17.86}, "sites": [["K", "6c", 0, 0, 0.2107], ["Ca", "3a", 0, 0, 0], ["C", "6c", 0, 0, 0.4123], ["O", "18h", 0.1387, 0.8613, 0.5872]], "relaxed_in": "vdW-DF-cx", "starting_structure": "a measured one from the Crystallography Open Database"}, "values": {"bulk_modulus_in_GPa": 48, "shear_modulus_in_GPa": 22, "Young's_modulus_in_GPa": 58}, "notes_on_the_results": {"notes": ["Elastic constants in GPa (atoms relaxed under strains of about 1%, x along a and y in the plane of a and b): C₁₁ = 121, C₁₂ = 37.3, C₁₃ = 27.8, C₃₃ = 49.4, C₄₄ = 12.0, C₁₄ = −4.1.", "A polycrystal, by Hill's mean: bulk modulus 48.0 GPa, shear modulus 22.4 GPa, Young's modulus 58.1 GPa, Poisson's ratio 0.30. The crystal is so anisotropic that the mean is only a rough guide, since Reuss's and Voigt's bounds put the shear modulus between 18.4 and 26.4 GPa."]}, "run_times": {"this_calculation": ["The learned potential PET-OMat, finite-difference Hessian to precondition DFT's relaxation, 5 runs (11 atoms): 11 to 13 s each on 4 vCPUs (AMD EPYC), summing to 62 s.", "VASP, vdW-DF-cx relaxation in a fixed cell for the elastic constants, 5 runs (11 atoms, 162 k-points): from 67 s (1 step) to 6.3 min (4 steps) on 16 vCPUs (AMD EPYC), summing to 21 min.", "Together these used 5.7 vCPU-hours."]}}